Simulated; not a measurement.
{"formula": "YScSe3", "space_group": "Pnma", "property": "Bader charges", "method": {"name": "r²SCAN, with Bader's analysis of the density", "program": "our DFT code", "known_error": "In our tests on over 100 crystals, our DFT code's and VASP's mean charges of an element differed by 0.01 e in the median, and by about 0.3 e at most, in perchlorates, where our DFT code's match a calculation with all the electrons."}, "notes": ["A Bader charge is not an oxidation state: in a salt it's usually smaller, and in an alloy it also counts how the atoms share the space.", "Our own script averages the atoms' charges, and gives any maximum of the density on a bond between two like atoms of a non-metal or metalloid to those atoms.", "The remaining notes are on the crystal's structure and ground state.", "The gap in r²SCAN is typically 20 to 30% too narrow, by our tests."], "values": {"mean_charges_e": {"Y": 1.99, "Sc": 1.8, "Se": -1.26}, "mean_basin_volumes_Å3": {"Y": 15.6, "Sc": 10.5, "Se": 31.8}}, "structure": {"cell": {"a": 7.321, "b": 9.966, "c": 6.662}, "sites": [["Y", "4c", 0.1065, 0.25, 0.4559], ["Sc", "4a", 0, 0, 0], ["Se", "4c", 0.4541, 0.25, 0.6476], ["Se", "8d", 0.1824, 0.5712, 0.6731]], "relaxed_in": "r²SCAN", "starting_structure": "a calculated one from the Alexandria database"}, "ground_state": {"method": "r²SCAN", "program": "our DFT code", "energy_above_hull_meV_per_atom": 22, "magnetic_order": "none"}, "run_times": {"this_property": ["Our DFT code, r²SCAN single point with Bader charges (20 atoms, 90 k-points): 46 s on 4 vCPUs (AMD EPYC)."]}}